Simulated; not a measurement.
{"formula": "UOF4", "space_group": "R3m", "property": "refractive index and optical absorption", "method": {"name": "r²SCAN with spin–orbit coupling, by independent particles, with the shift that would give HSE06's gap without the coupling, and without excitons, local fields or phonons", "program": "dft", "known_error": "In our tests it missed 15 measured gaps of compounds of Tl, Pb or Bi by 0.4 eV on average, mostly too low, and eight refractive indices were 4% too high."}, "notes": ["Each transition is smeared by 0.1 eV, which limits how well an onset is placed.", "The remaining notes are on the crystal's structure and ground state.", "Where empty 5f levels set the gap, that in r²SCAN can be far narrower than a hybrid functional's, and we haven't tested it against measurement.", "With spin–orbit coupling a gap in r²SCAN is usually too narrow, so it needn't be nearer the real one than the gap without."], "caution": "Some of these results are doubtful; see the notes after them.", "values": {"refractive_index_at_long_wavelengths": 1.65, "electronic_permittivity": 2.73, "refractive_index_at_589_nm": 1.68, "refractive_index_at_589_nm_by_polarisation": {"across c": 1.66, "along c": 1.71}, "birefringence_at_long_wavelengths": 0.044, "birefringence_at_589_nm": 0.045, "abbe_number": 35, "onset_of_direct_absorption_at_1_per_μm_eV": 4.4, "onset_above_band_gap_eV": 0.07, "onset_of_direct_absorption_at_10_per_μm_eV": 5.49, "direct_absorption_at_589_nm_per_μm": 0, "efficiency_of_an_ideal_solar_cell_0.5_μm_thick_by_direct_absorption_percent": 0.0}, "structure": {"cell": {"a": 13.348, "c": 5.68}, "sites": [["U", "9b", 0.1379, 0.8621, 0], ["O", "9b", 0.196, 0.804, 0.2012], ["F", "9b", 0.0748, 0.9252, 0.7718], ["F", "9b", 0.0774, 0.9226, 0.261], ["F", "18c", 0.0912, 0.3801, 0.7485]], "relaxed_in": "r²SCAN", "starting_structure": "a measured one from the Crystallography Open Database"}, "ground_state": {"method": "r²SCAN", "program": "dft", "energy_above_hull_meV_per_atom": 27, "magnetic_order": "none"}, "notes_on_the_results": {"notes": ["Every transition is moved up by 1.91 eV, which without the coupling would make the least direct gap 4.78 eV, as in HSE06. The coupling narrows r²SCAN's least direct gap by 0.44 eV, to 2.43 eV, which the shift makes 4.35 eV. It narrows r²SCAN's band gap by 0.45 eV, and the same change turns the 4.78 eV in HSE06 into 4.33 eV.", "Up to 11 eV, the mean ε₂, smoothed, has peaks of 1.6 at 5.8 eV, 2.7 at 7.4 eV, 1.8 at 8.6 eV and 1.7 at 9.8 eV.", "Without the coupling, by the same functional and shift, absorption would reach 1 per μm at 4.85 eV, which is 0.07 eV above its band gap of 4.78 eV; the index at 589 nm would be 1.68; the Abbe number would be 35.4; a film's efficiency would be 0.0%.", "With an empty 5f shell, the real absorption can begin far under HSE06's gap. UO₃'s begins about 1 eV under it (Wei et al., Chem. Sci. 16, 6744, 2025), and uranyl salts absorb from 2.5 eV (Skrodzki et al., Sci. Rep. 8, 11629, 2018), though our HSE06 gives UO₂F₂ a gap of 5.0 eV. r²SCAN misplaces the f levels of uranium, so the transitions from or to them are unreliable."]}, "run_times": {"this_property": ["r²SCAN single point (18 atoms, 36 k-points): 34 s on 4 vCPUs (AMD EPYC).", "HSE06 single point with band energies (18 atoms, 36 k-points, bands at 4 k-points): 85 s on 16 vCPUs (AMD EPYC).", "r²SCAN+SOC single point with band energies (18 atoms, 36 k-points, with a search for the band edges over many further k-points): 4.0 min on 16 vCPUs (AMD EPYC).", "r²SCAN+SOC single point with independent-particle optics (18 atoms, 54 k-points, 3,456-point k-mesh for the optics, 192 empty bands): 42 min on 32 vCPUs (AMD EPYC).", "r²SCAN single point with independent-particle optics (18 atoms, 54 k-points, 3,456-point k-mesh for the optics, 96 empty bands): 7.2 min on 16 vCPUs (AMD EPYC).", "r²SCAN single point with independent-particle optics (18 atoms, 80 k-points, 96 empty bands): 11 min on 4 vCPUs (AMD EPYC).", "Together these used 27 vCPU-hours."]}}